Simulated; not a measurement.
{"formula": "SrCaAs2O7", "space_group": "P-1", "property": "refractive index and optical absorption", "method": {"name": "r²SCAN by independent particles, moved to HSE06's gap, without excitons, local fields, phonons or spin–orbit coupling", "program": "dft", "known_error": "In our tests on 54 crystals with direct gaps over 1.2 eV, it missed the refractive index measured below the gap by 3% on average, while Abbe numbers were about a quarter too high, and absorption near the edge was often only half the measured."}, "notes": ["The remaining notes are on the crystal's structure and ground state.", "The gap in r²SCAN is typically 20 to 30% too narrow, by our tests."], "structure": {"cell": {"a": 5.889, "b": 7.173, "c": 7.551, "alpha": 101.58, "beta": 90.12, "gamma": 98.6}, "sites": [["Sr", "2i", 0.1839, 0.2727, 0.4383], ["Ca", "2i", 0.186, 0.1734, 0.9], ["As", "2i", 0.2939, 0.6725, 0.8793], ["As", "2i", 0.3156, 0.7773, 0.3204], ["O", "2i", 0.0965, 0.82, 0.8732], ["O", "2i", 0.1081, 0.9141, 0.3217], ["O", "2i", 0.212, 0.4489, 0.7672], ["O", "2i", 0.2567, 0.6302, 0.4643], ["O", "2i", 0.292, 0.6241, 0.1018], ["O", "2i", 0.4147, 0.1096, 0.6584], ["O", "2i", 0.4385, 0.2263, 0.1494]], "relaxed_in": "r²SCAN", "starting_structure": "a guess, made by putting other elements into another crystal's structure, and relaxing or resizing it with learned potentials"}, "values": {"refractive_index_at_long_wavelengths": 1.72, "electronic_permittivity": 2.97, "refractive_index_at_589_nm": 1.74, "refractive_index_at_589_nm_by_polarisation": {"at 50° from c": 1.74, "at 43° from c": 1.74, "at 29° from a": 1.75}, "birefringence_at_long_wavelengths": 0.017, "birefringence_at_589_nm": 0.017, "abbe_number": 54, "onset_of_direct_absorption_at_1_per_μm_eV": 5.97, "onset_above_band_gap_eV": 0.27, "onset_of_direct_absorption_at_10_per_μm_eV": 6.64, "direct_absorption_at_589_nm_per_μm": 0, "efficiency_of_an_ideal_solar_cell_0.5_μm_thick_by_direct_absorption_percent": 0.0}, "ground_state": {"method": "r²SCAN", "program": "dft", "energy_above_hull_meV_per_atom": 0, "magnetic_order": "none"}, "notes_on_the_results": {"notes": ["Every transition is moved up by 1.22 eV, which makes the least direct gap 5.75 eV, as in HSE06. The band gap in HSE06 is 5.70 eV, and without phonons nothing is absorbed between the two.", "The transition across r²SCAN's least direct gap, at Γ, is weak: its Kane energy 2|p|²/m is 0.43 eV, as a mean over polarisations. The first transition at that point whose mean Kane energy is 1 eV or more lies 0.46 eV higher.", "Some polarisation reaches 1 per μm at 5.81 eV, and at 6.20 eV all of them do, a spread of 0.38 eV. The first polarisation lies at 53° from c and the last at 43° from a, 63° apart.", "Up to 13 eV, the mean ε₂, smoothed, has a peak of 4.3 at 11.7 eV.", "The onsets share the error of HSE06's gap. In our tests on crystals other than halides to which it gave 4 to 6 eV, HSE06 missed 14 measured band gaps by 0.4 eV on average, nearly always too narrow, and 28 edges of absorption by as much, either way."]}, "run_times": {"this_property": ["HSE06 single point with band energies (22 atoms, 24 k-points, bands at 5 k-points): 33 s on 16 vCPUs (AMD EPYC).", "r²SCAN single point with independent-particle optics, 2 runs (22 atoms, 60 k-points): 15 s (1 k-point for the optics, 62 empty bands) and 5.2 min (87 empty bands) on 16 vCPUs (AMD EPYC).", "Together these used 96 vCPU-minutes."]}}